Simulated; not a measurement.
{"formula": "NiCu3", "space_group": "Cmmm", "property": "Bader charges", "method": {"name": "r²SCAN, with Bader's analysis of the density", "program": "our DFT code", "known_error": "In our tests on over 100 crystals, our DFT code's and VASP's mean charges of an element differed by 0.01 e in the median, and by about 0.3 e at most, in perchlorates, where our DFT code's match a calculation with all the electrons."}, "notes": ["A Bader charge is not an oxidation state: in a salt it's usually smaller, and in an alloy it also counts how the atoms share the space.", "Our own script averages the atoms' charges, and gives any maximum of the density on a bond between two like atoms of a non-metal or metalloid to those atoms.", "Electrons between the atoms, as in an electride, count as an atom's unless the density has a maximum there."], "values": {"mean_charges_e": {"Ni": -0.08, "Cu": 0.03}, "mean_basin_volumes_Å3": {"Ni": 11.4, "Cu": 11.0}}, "structure": {"cell": {"a": 5.038, "b": 7.007, "c": 2.521}, "sites": [["Ni", "2a", 0, 0, 0], ["Cu", "2b", 0.5, 0, 0], ["Cu", "4f", 0.25, 0.25, 0.5]], "relaxed_in": "r²SCAN", "starting_structure": "a calculated one from the Alexandria database"}, "ground_state": {"method": "r²SCAN", "program": "our DFT code", "energy_above_hull_meV_per_atom": 24, "magnetic_order": "none"}, "run_times": {"this_property": ["Our DFT code, r²SCAN single point with Bader charges (4 atoms, 4,394 k-points): 39 s on 4 vCPUs (AMD EPYC)."]}}